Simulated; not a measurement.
{"formula": "Pd2Cu3Au3", "space_group": "Immm", "property": "Mössbauer parameters", "of": {"nucleus": "197Au"}, "method": {"name": "r²SCAN", "program": "dft", "known_error": "Those of linear gold(I) were 11 to 38% too small, and those of square-planar gold(III) up to 1.9 mm/s off, most of all where the measured one is near zero."}, "notes": ["Spin–orbit coupling is left out, which can move the gradients at and beside Au. In our tests it moved some heavy elements' by next to nothing, and Bi's in Bi₂Se₃ by over half."], "values": {"sites": {"Au1": {"isomer_shift_mm_per_s": null, "quadrupole_splitting_mm_per_s": 1.08, "Vzz_1e21_V_per_m2": 10.1, "asymmetry": 0.12, "Vzz_axis": "along a"}, "Au2": {"isomer_shift_mm_per_s": null, "quadrupole_splitting_mm_per_s": 0.68, "Vzz_1e21_V_per_m2": 6.1, "asymmetry": 0.52, "Vzz_axis": "along a"}}}, "structure": {"cell": {"a": 3.741, "b": 3.985, "c": 15.75}, "sites": [["Pd", "4i", 0, 0, 0.2526], ["Cu", "2a", 0, 0, 0], ["Cu", "4j", 0.5, 0, 0.3726], ["Au", "2c", 0.5, 0.5, 0], ["Au", "4j", 0.5, 0, 0.1232]], "relaxed_in": "r²SCAN", "starting_structure": "a calculated one from the Alexandria database"}, "ground_state": {"method": "r²SCAN", "program": "dft", "energy_above_hull_meV_per_atom": 40, "magnetic_order": "none"}, "notes_on_the_results": {"notes": ["The parameters are for atoms at rest. Velocities are for the γ ray of 77.3 keV. The splitting has the sign of eQVzz, for the ground level's tabulated quadrupole moment Q of +547 mb (Stone, IAEA, INDC(NDS)-0833, 2021). A site's number counts its element's sites in the structure's order.", "At Au1 the isomer shift comes out as +1.27 mm/s.", "At Au2 the isomer shift comes out as +1.48 mm/s.", "By Löwdin's projections in the DFT code, Au1's d orbitals hold 9.76 electrons, and dxy + dx²−y² − (dxz + dyz)/2 − dz² is −0.02, with z along the axis of Vzz; Au2's d orbitals hold 9.74 electrons, and dxy + dx²−y² − (dxz + dyz)/2 − dz² is −0.01, with z along the axis of Vzz. These counts move charge from anions to cations, so they compare only between sites with like neighbours, and to about 0.03 electron. A positive imbalance makes Vzz more positive, but uneven p orbitals, which aren't counted, often outweigh it.", "The isomer shift is against a source in Pt, from the density at the nucleus by a straight line that is fitted to the measured shifts of 12 sites. It misses those by nearly a fifth of their range, so the shift isn't given as a value."]}, "run_times": {"this_property": ["r²SCAN single point with electric field gradients (8 atoms, 3,456 k-points): 86 s on 4 vCPUs (Intel Xeon).", "r²SCAN single point with electric field gradients on a coarser k-mesh as a check (8 atoms, 1,600 k-points): 2.0 min on 4 vCPUs (Intel Xeon).", "r²SCAN single point (8 atoms, 800 k-points): 43 s on 4 vCPUs (AMD EPYC).", "Together these used 17 vCPU-minutes."]}}